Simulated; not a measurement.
{"formula": "Ru2PdPt8", "space_group": "C2/m", "property": "altermagnetism and spin splitting", "method": {"name": "r²SCAN", "program": "dft", "known_error": "Its classing of a given order agreed with a second analysis for all 137 antiferromagnets in our tests, so it is as sure as the calculated order and structure."}, "notes": ["The values leave out spin–orbit coupling.", "The remaining notes are on the crystal's structure and ground state.", "The magnetic orders were compared without spin–orbit coupling, which is strong on Ru, and can change which is lowest."], "caution": "The crystal's structure or ground state is in some doubt; see the notes after the results.", "structure": {"cell": {"a": 14.126, "b": 3.888, "c": 6.198, "beta": 105.11}, "sites": [["Ru", "4i", 0.2708, 0, 0.3709], ["Pd", "2a", 0, 0, 0], ["Pt", "4i", 0.0945, 0, 0.4625], ["Pt", "4i", 0.1843, 0, 0.9171], ["Pt", "4i", 0.3612, 0, 0.8051], ["Pt", "4i", 0.4508, 0, 0.2697]], "relaxed_in": "r²SCAN", "starting_structure": "a calculated one from the Alexandria database"}, "values": {"is_altermagnet": false, "largest_spin_moment_within_a_sphere_μB": 0.65}, "ground_state": {"method": "r²SCAN", "program": "dft", "energy_above_hull_meV_per_atom": 10, "magnetic_order": "antiferromagnetic"}, "notes_on_the_results": {"notes": ["In the calculated order, spins are parallel out to 3.89 Å, and opposed in all of the Ru–Ru pairs at 4.88 Å and in none at 6.12 Å. The real crystal's pattern can be another.", "It isn't an altermagnet, since a translation takes one spin's atoms to the other's, which makes the two spins' bands the same at every k-point. None of the orders that were searched is one.", "The remaining notes are on the crystal's structure and ground state.", "Only some starts reach its moments, and DFT often gives such a metal moments that the real one lacks, so this one's may not be real.", "Spin–orbit coupling takes the ground state's largest spin moment from 0.61 to 0.39 μB."]}}